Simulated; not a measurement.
{"formula": "RaGdF5", "space_group": "C2/c", "property": "electric field gradients and quadrupole couplings", "method": {"name": "r²SCAN", "program": "dft", "known_error": "In our tests on 74 crystals, none a known magnet or with a U, 83 quadrupole couplings lay typically 10% from the measured ones, but small ones can be far off, and in four salts with nearly degenerate d orbitals Fe's Mössbauer splittings were mostly 1.6 to 3 times too large."}, "notes": ["The gradients are for atoms at rest. Vzz is the tensor's principal value of largest size. A coupling is the size of eQVzz/h, for the isotope's tabulated quadrupole moment Q (Stone, IAEA, INDC(NDS)-0833, 2021). A site's number counts its element's sites in the structure's order.", "Spin–orbit coupling is left out, which can move the gradients at and beside Gd. In our tests it moved some heavy elements' by next to nothing, and Bi's in Bi₂Se₃ by over half.", "The gradient at Gd is less sure than the known error says: in our tests on three metals, Gd's was 0.4 to 1.6 times the measured one.", "We haven't compared a gradient at Ra with measurement, so the known error doesn't cover it.", "The gradients are those of the magnetic state, whose order, uneven filling of the orbitals or slight distortion can give a site a gradient or an asymmetry that the structure's symmetry forbids. Where it makes a site's atoms differ, the largest is given. An NQR line leaves out the hyperfine field of that order, which would split it.", "The remaining notes are on the crystal's structure and ground state.", "Nearly all the compounds of Ra from which the hull is built are copies of like elements' compounds, so a missing competing phase is likelier than usual.", "The gap of a halide in r²SCAN is typically 25 to 35% too narrow, by our tests.", "With spin–orbit coupling a gap in r²SCAN is usually too narrow, so it needn't be nearer the real one than the gap without.", "r²SCAN can choose the wrong magnetic order, or give one to a crystal that really has none."], "caution": "Some of these results are doubtful; see the notes after them.", "structure": {"cell": {"a": 4.522, "b": 16.578, "c": 6.032, "beta": 92.45}, "sites": [["Ra", "4e", 0, 0.172, 0.25], ["Gd", "4e", 0, 0.4268, 0.25], ["F", "4e", 0, 0.8833, 0.25], ["F", "8f", 0.0118, 0.3173, 0.0138], ["F", "8f", 0.2247, 0.4659, 0.5909]], "relaxed_in": "r²SCAN", "starting_structure": "a guess, made by putting other elements into another crystal's structure, with its cell estimated from like compounds, by learned potentials and a fit to DFT's volumes"}, "values": {"sites": {"Ra": {"Vzz_1e21_V_per_m2": 11.3, "asymmetry": 0.82}, "Gd": {"Vzz_1e21_V_per_m2": 9.33, "asymmetry": 0.98, "isotope": "155Gd", "quadrupole_coupling_size_MHz": 286, "highest_NQR_line_MHz": 165}, "F1": {"Vzz_1e21_V_per_m2": 3.85, "asymmetry": 0.47}, "F2": {"Vzz_1e21_V_per_m2": 1.81, "asymmetry": 0.8}, "F3": {"Vzz_1e21_V_per_m2": 2.6, "asymmetry": 0.98}}}, "ground_state": {"method": "r²SCAN", "program": "dft", "energy_above_hull_meV_per_atom": 0, "magnetic_order": "ferromagnetic", "kind_of_order_is_decided_in_this_method": false}, "notes_on_the_results": {"notes": ["Where the asymmetry is near 1, Vzz's sign and axis say little.", "The remaining notes are on the crystal's structure and ground state.", "The magnetic order is undecided, since the lowest states are too close to rank with confidence.", "The gap depends on the order: in r²SCAN and on the same k-points, another state, with opposed spins and no net moment, has a gap that is 0.08 eV wider."]}, "run_times": {"this_property": ["r²SCAN single point with electric field gradients (14 atoms, 162 k-points, spin-polarised): 20 s on 16 vCPUs (AMD EPYC)."]}}